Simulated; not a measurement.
{"property": "energy of a planar fault", "host": "InP", "host_structure": "wurtzite", "fault": "I3 (T2) stacking fault on (0 0 0 1)", "series": ["The I3 (T2) stacking fault on (0 0 0 1) in wurtzite crystals", "Planar faults in wurtzite InP"], "definition": "The energy is the excess over the perfect crystal, for each unit of the fault's area. A negative energy means that the faulted crystal lies below the perfect one.", "method": "r²SCAN, with plane waves and PAW, in a periodic cell of 32 atoms with no vacuum, and one fault in its 55 Å. The stacking defines the structure, so none was searched for. The atoms and the cell relaxed along the normal, keeping the threefold symmetry. The plane waves faded out smoothly about a cutoff of 360 eV, with Gaussian smearing of 0.01 eV, and energies are taken to zero width. It was relaxed on 7×7×1 k-points, and its energy is on 11×11×1. The DFT code's search for lower electronic states ran on each final structure, and included magnetic ones. HSE06, PBEsol and LDA repeated it as single points on r²SCAN's structures, at 300, 300 and 300 eV. The structures were scaled by 0.995 for PBEsol and 0.986 for LDA, which brings the pure host to that functional's own volume. HSE06 took the coarser mesh, and its energies add r²SCAN's change from that to the finer one. TASK gave band edges alone. There is no spin–orbit coupling, and no vibration or temperature. Neighbours are listed out to 3.12 Å, or to 1.22 times the nearest one's distance if that is more.", "known_errors": "Against measured intrinsic, I2 and single Shockley faults in 20 semiconductors, the median error was 10% (6 mJ/m²) in r²SCAN, 11% in HSE06, 18% in PBEsol and 29% in LDA. r²SCAN missed by a factor of 1.7 to 4.6 in ZnO, where it was low, and in GaN, InN, BeO, ZnS and ZnSe, where it was high. Other stackings' energies weren't checked. Cells half as long again moved 14 faults' energies by 1.2 mJ/m² (0.5%) on average, and at most by 9 (2.5%).", "fault_energy_mJ_per_m2": {"r2SCAN": -22.5, "HSE06": -19.6, "PBEsol": -23.0, "LDA": -26.9}, "agreement": "The methods agree on the sign. They span 7.3, or 32% of their mean size.", "band_edges": {"about": "These are one-electron levels of the repeated cell, with no exciton. Each shift is from the perfect crystal's edge, aligned by the atoms' potentials midway between faults, and a narrowing over the gap means that the bands overlap. r²SCAN looked for the edges at the crystal's valleys and along lines of the plane's zone, and the other functionals took its best k-points, which are in the cell's first two reciprocal vectors. A share is a level's within 9 Å of a fault's middle, where 38% of the atoms lie. A level that the fault binds weakly or repels depends on the faults' spacing, and on the field that their steps of potential leave between them. A shift away from the gap comes from the repetition, and a lone fault has none. Against 12 measured falls of an exciton's energy at stacking faults, HSE06's narrowing had a median error of 23% (0.03 eV). It was within 15% for six of seven faults in 4H-SiC and 78% too large for the (4,1) fault, and 31 to 52% too small in GaN, ZnO and GaAs. Other boundaries' levels weren't checked. Cells half as long again moved five narrowings by 0.02 eV (14%) on average, and more than doubled 3C-SiC's, which is polar.", "HSE06": {"perfect_gap_eV": 1.416, "narrowing_eV": 0.011, "last_filled_level": {"shift_eV": -0.003, "share_near_a_fault": 0.27, "k_in_the_plane": [0.0, 0.0]}, "first_empty_level": {"shift_eV": -0.014, "share_near_a_fault": 0.41, "k_in_the_plane": [0.0, 0.0]}}, "r2SCAN": {"perfect_gap_eV": 1.1, "narrowing_eV": 0.011, "last_filled_level": {"shift_eV": -0.003, "share_near_a_fault": 0.28, "k_in_the_plane": [0.0, 0.0]}, "first_empty_level": {"shift_eV": -0.014, "share_near_a_fault": 0.41, "k_in_the_plane": [0.0, 0.0]}}, "TASK": {"perfect_gap_eV": 1.904, "narrowing_eV": 0.015, "last_filled_level": {"shift_eV": -0.002, "share_near_a_fault": 0.29, "k_in_the_plane": [0.0, 0.0]}, "first_empty_level": {"shift_eV": -0.018, "share_near_a_fault": 0.43, "k_in_the_plane": [0.0, 0.0]}}, "agreement_on_the_narrowing": "The methods agree on the sign. They span 0.004, or 32% of their mean size."}, "rise_in_an_electron's_potential_energy_across_the_fault_towards_the_cation_face_eV": {"r2SCAN": -0.031, "HSE06": -0.038, "PBEsol": -0.023, "LDA": -0.017}, "at_the_fault_r2SCAN": {"energy_for_each_cell_of_the_plane_meV": -21.2, "area_of_that_cell_ang2": 15.05, "on_the_coarser_mesh_mJ_per_m2": -22.2, "expansion_along_the_normal_ang": -0.018, "before_relaxing_mJ_per_m2": -22.0, "layers_by_cubic_or_hexagonal_stacking": "hhhhhhhchchhhhhh", "nearest_inequivalent_atoms": [{"element": "In", "height_ang": -4.7, "stacking": "cubic", "neighbours_ang": "4 P at 2.554", "bader_charge_e": 0.98}, {"element": "P", "height_ang": -2.14, "stacking": "cubic", "neighbours_ang": "4 In at 2.556", "bader_charge_e": -0.98}, {"element": "In", "height_ang": -1.28, "stacking": "hexagonal", "neighbours_ang": "3 P at 2.556, 1 P at 2.565", "bader_charge_e": 0.98}, {"element": "P", "height_ang": 1.28, "stacking": "hexagonal", "neighbours_ang": "3 In at 2.554, 1 In at 2.565", "bader_charge_e": -0.98}, {"element": "In", "height_ang": 2.14, "stacking": "cubic", "neighbours_ang": "4 P at 2.554", "bader_charge_e": 0.98}, {"element": "P", "height_ang": 4.69, "stacking": "cubic", "neighbours_ang": "4 In at 2.556", "bader_charge_e": -0.98}]}, "perfect_crystal_r2SCAN": {"space_group": "P6_3mc (186)", "unstrained_cell_to_which_the_indices_refer": {"a_ang": 4.169, "b_ang": 4.169, "c_ang": 6.846, "alpha": 90.0, "beta": 90.0, "gamma": 120.0}, "bulk_modulus_at_fixed_shape_and_sites_GPa": 68, "unstrained_gap_eV": 1.1, "atoms": [{"element": "P", "neighbours_ang": "3 In at 2.556, 1 In at 2.564", "bader_charge_e": -0.98}, {"element": "In", "neighbours_ang": "3 P at 2.556, 1 P at 2.564", "bader_charge_e": 0.98}]}, "structure_r2SCAN": {"space_group": "P3m1 (156)", "cell_ang": [[4.169, 0.0, 0.0], [2.084, 3.61, 0.0], [0.0, 0.0, 54.746]], "atoms_ang": ["In 0.000 0.000 0.009", "P 0.000 0.000 2.572", "In 2.084 1.203 3.432", "P 2.084 1.203 5.995", "In 0.000 0.000 6.855", "P 0.000 0.000 9.418", "In 2.084 1.203 10.277", "P 2.084 1.203 12.841", "In 0.000 0.000 13.700", "P 0.000 0.000 16.264", "In 2.084 1.203 17.123", "P 2.084 1.203 19.686", "In 0.000 0.000 20.546", "P 0.000 0.000 23.110", "In 2.084 1.203 23.965", "P 2.084 1.203 26.521", "In 4.169 2.407 27.381", "P 4.169 2.407 29.946", "In 2.084 1.203 30.801", "P 2.084 1.203 33.357", "In 0.000 0.000 34.217", "P 0.000 0.000 36.781", "In 2.084 1.203 37.641", "P 2.084 1.203 40.204", "In 0.000 0.000 41.063", "P 0.000 0.000 43.627", "In 2.084 1.203 44.486", "P 2.084 1.203 47.050", "In 0.000 0.000 47.909", "P 0.000 0.000 50.472", "In 2.084 1.203 51.332", "P 2.084 1.203 53.895"]}, "run_times": ["r²SCAN relaxation of the perfect crystal, in the DFT code (4 atoms): 10 s on 8 vCPUs (AMD EPYC).", "r²SCAN relaxation of a fault, with single points of it and of the perfect crystal, in the DFT code (32 atoms): 91 s on 16 vCPUs (Intel Xeon).", "HSE06 single points on r²SCAN's structures, in the DFT code (32 atoms): 253 s on 16 vCPUs (AMD EPYC).", "PBEsol search for the perfect crystal's volume, in the DFT code (4 atoms): 5 s on 8 vCPUs (AMD EPYC).", "PBEsol single points on r²SCAN's structures, in the DFT code (32 atoms): 105 s on 16 vCPUs (Intel Xeon).", "LDA search for the perfect crystal's volume, in the DFT code (4 atoms): 5 s on 8 vCPUs (AMD EPYC).", "LDA single points on r²SCAN's structures, in the DFT code (32 atoms): 130 s on 16 vCPUs (Intel Xeon).", "TASK single points on r²SCAN's structures, in the DFT code (32 atoms): 86 s on 16 vCPUs (AMD EPYC)."]}